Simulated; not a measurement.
{"formula": "CaCl2", "space_group": "Pnnm", "property": "infrared spectrum", "method": {"name": "r²SCAN+rVV10, from the harmonic vibrations at Γ and the Born charges, with the response to a field in r²SCAN", "program": "dft", "known_error": "In our tests of r²SCAN on 200 measured infrared and Raman lines of 41 crystals, half of the frequencies were within 1.6% and nine in ten within 7%, soft ones worst, but no intensity was compared with a measurement."}, "notes": ["By symmetry, the optical modes are 2Ag + 2B1g + B2g + B3g, seen in Raman spectra alone; B1u + 3B2u + 3B3u, seen in infrared spectra alone; and 2Au, seen in neither.", "Only a few kinds of bond are examined in naming a mode's motion, so it may also stretch others.", "The lines are at their harmonic, transverse frequencies. Stability away from Γ wasn't calculated. Intensities are areas, averaged over directions and for a mole of the formula as it's written. A relative one has the largest as 100, and is null where symmetry forbids the line. Brackets give the direction of the field that is absorbed. Only the main shares of the kinetic energy are given.", "The remaining notes are on the crystal's structure and ground state.", "A real form can lie above another if it is made at high pressure or temperature. DFT can also misrank two forms, as r²SCAN puts rutile above anatase, and hcp Co above bcc.", "The gap of a halide in r²SCAN+rVV10 is typically 25 to 35% too narrow, by our tests."], "caution": "The crystal's structure or ground state is in some doubt; see the notes after the results.", "values": {"infrared_active_lines": 7, "strongest_line_cm-1": 228, "its_intensity_km_per_mol": 239, "total_intensity_km_per_mol": 664, "highest_polar_longitudinal_frequency_cm-1": 325, "lines": [{"frequency_cm-1": 60, "symmetry": "Ag", "relative_intensity": null, "raman_active": true, "kinetic_energy": "Cl 100%"}, {"frequency_cm-1": 75, "symmetry": "B2u (∥ b)", "relative_intensity": 10, "raman_active": false, "kinetic_energy": "Cl 77%, Ca 23%"}, {"frequency_cm-1": 76, "symmetry": "Au", "relative_intensity": null, "raman_active": false, "kinetic_energy": "Cl 55%, Ca 45%"}, {"frequency_cm-1": 97, "symmetry": "B3u (∥ a)", "relative_intensity": 13, "raman_active": false, "kinetic_energy": "Cl 75%, Ca 25%"}, {"frequency_cm-1": 119, "symmetry": "B1g", "relative_intensity": null, "raman_active": true, "kinetic_energy": "Cl 100%"}, {"frequency_cm-1": 159, "symmetry": "B3g", "relative_intensity": null, "raman_active": true, "kinetic_energy": "Cl 100%"}, {"frequency_cm-1": 161, "symmetry": "B2g", "relative_intensity": null, "raman_active": true, "kinetic_energy": "Cl 100%"}, {"frequency_cm-1": 213, "symmetry": "Ag", "relative_intensity": null, "raman_active": true, "kinetic_energy": "Cl 100%"}, {"frequency_cm-1": 219, "symmetry": "B3u (∥ a)", "relative_intensity": 2, "raman_active": false, "kinetic_energy": "Ca 96%", "motion": "stretches Ca–Cl"}, {"frequency_cm-1": 226, "symmetry": "B2u (∥ b)", "relative_intensity": 32, "raman_active": false, "kinetic_energy": "Ca 87%", "motion": "stretches Ca–Cl"}, {"frequency_cm-1": 228, "symmetry": "B1u (∥ c)", "relative_intensity": 100, "raman_active": false, "kinetic_energy": "Ca 64%, Cl 36%", "motion": "stretches Ca–Cl"}, {"frequency_cm-1": 233, "symmetry": "Au", "relative_intensity": null, "raman_active": false, "kinetic_energy": "Ca 55%, Cl 45%", "motion": "stretches Ca–Cl"}, {"frequency_cm-1": 247, "symmetry": "B2u (∥ b)", "relative_intensity": 50, "raman_active": false, "kinetic_energy": "Ca 54%, Cl 46%", "motion": "stretches Ca–Cl"}, {"frequency_cm-1": 250, "symmetry": "B3u (∥ a)", "relative_intensity": 71, "raman_active": false, "kinetic_energy": "Cl 57%, Ca 43%", "motion": "stretches Ca–Cl"}, {"frequency_cm-1": 255, "symmetry": "B1g", "relative_intensity": null, "raman_active": true, "kinetic_energy": "Cl 100%", "motion": "stretches Ca–Cl"}]}, "structure": {"cell": {"a": 6.16, "b": 6.463, "c": 4.124}, "sites": [["Ca", "2a", 0, 0, 0], ["Cl", "4g", 0.2628, 0.3402, 0]], "relaxed_in": "r²SCAN+rVV10", "starting_structure": "a measured one from the Crystallography Open Database"}, "ground_state": {"method": "r²SCAN+rVV10", "program": "dft", "energy_above_hull_meV_per_atom": 10, "magnetic_order": "none"}, "notes_on_the_results": {"notes": ["The Born charges, as means over directions and each element's atoms, are 2.36 for Ca and −1.18 for Cl. A line's dipole needn't follow from the mean Born charges, since their principal values run from −1.63 to −0.66 for Cl.", "The remaining notes are on the crystal's structure and ground state.", "The crystal lies 10 meV per atom above another structure of this formula, one built by analogy in space group Pbca."]}, "run_times": {"this_property": ["r²SCAN+rVV10 finite-difference Γ-point phonons with their ground state (6 atoms, 54 k-points): 14 s on 16 vCPUs (AMD EPYC).", "r²SCAN DFPT permittivity and Born charges with their ground state (6 atoms, 54 k-points, further k-points of its own for the field's response): 19 s on 4 vCPUs (AMD EPYC).", "Together these used 5.0 vCPU-minutes."]}}